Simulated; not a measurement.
{"formula": "HfCuSiP", "space_group": "P4/nmm", "property": "plasma frequency and Fermi velocity", "method": {"name": "r²SCAN", "program": "The DFT code and BoltzTraP2 26.3.1", "known_error": "In our tests on 28 metals, its plasma frequencies missed the measured ones by 13% in the median and were mostly too high, most of all in the magnets Fe and FeSn, at 1.7 and 2.6 times the measured."}, "notes": ["BoltzTraP2 interpolated the bands from 2717 irreducible k-points. The sums over the Fermi surface are at 300 K, without spin–orbit coupling. The plasma frequency is Drude's, unscreened. All electrons are taken to have one mean free path λ, which isn't calculated. Correlations that make electrons heavier are left out."], "values": {"plasma_frequency_eV": 3.53, "rms_fermi_velocity_1e5_m_per_s": 7.24, "resistivity_times_mean_free_path_1e-16_ohm_m2": 30.0, "lowest_plasma_frequency_eV": 2.15, "highest_plasma_frequency_eV": 4.04, "resistivity_times_mean_free_path_along_best_axis_1e-16_ohm_m2": 23.9, "resistivity_times_mean_free_path_along_worst_axis_1e-16_ohm_m2": 61.9}, "structure": {"origin_choice": 2, "cell": {"a": 3.55, "c": 9.45}, "sites": [["Hf", "2c", 0.25, 0.25, 0.2735], ["Cu", "2a", 0.75, 0.25, 0], ["Si", "2b", 0.75, 0.25, 0.5], ["P", "2c", 0.25, 0.25, 0.8272]], "relaxed_in": "r²SCAN", "starting_structure": "a calculated one from the Alexandria database"}, "ground_state": {"method": "r²SCAN", "program": "dft", "energy_above_hull_meV_per_atom": 35, "magnetic_order": "none"}, "notes_on_the_results": {"notes": ["The plasma frequency is 4.04 eV in the ab plane and 2.15 along c, with a root mean square of 3.53. On their own k-mesh, these sums have 0.14 states per eV and atom at the Fermi level.", "The resistivity times λ is 23.9 × 10⁻¹⁶ Ω m² in the ab plane and 61.9 along c, with a harmonic mean of 30.0."]}, "run_times": {"this_property": ["r²SCAN single point with band energies, 2 runs (8 atoms, 384 k-points): 14 s (bands at 168 k-points) and 15 s (bands at 72 k-points) on 4 vCPUs (AMD EPYC).", "r²SCAN single point with band energies, 8 runs (8 atoms, 384 k-points): from 9 s (bands at 400 k-points) to 15 s (bands at 1,050 k-points) on 16 vCPUs, summing to 99 s.", "BoltzTraP2, band interpolation and Boltzmann transport, 5 runs (8 atoms, 4 bands): from 4 s (72 irreducible k-points) to 51 s (2,717 irreducible k-points) on 4 vCPUs (AMD EPYC), summing to 72 s.", "Together these used 33 vCPU-minutes."]}}